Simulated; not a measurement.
{"series": "Ions by the loss of X from Hf(thf)X4, in the gas", "what_changes": "the ligand X", "about": "These values are gathered from the members' own records, and the series may have further members that aren't given here. A pair of members is compared in the methods that have both. The methods disagree on it if two put it in opposite orders, each by more than any stated margin, and it's otherwise too close to tell if one is within that margin. Signs are counted likewise. A percentage is null where the mean size is within the margin. Agreement between methods doesn't show that they're right.", "quantities": [{"quantity": "the threshold at 0 K of dissociative attachment, with the electron on what is lost, in eV", "methods_and_checks": ["A threshold is the least energy that an electron has to bring for the parts at rest, with no barrier or resonance calculated, and a negative one means that the step gives out energy. Single points in PySCF, in a triple-zeta basis with diffuse functions (quadruple zeta for CCSD(T)), on ωB97X-D3(BJ) structures, with a shared spin–orbit shift and, unless the value is vertical, zero-point energy. A member may never have been made. Each ion has the lowest form that any start reached. Other isomers weren't searched for, and may lie lower. Thresholds of attachment aren't checked against measurements."], "members": [{"member": "e⁻ + HfF4(thf) → HfF3(thf) + F⁻ (X = F)", "ωB97M-V": 3.7, "PBE0-D3(BJ)": 3.62, "r²SCAN-D4": 3.69, "B2GP-PLYP-D3(BJ)": 3.67}, {"member": "e⁻ + HfCl4(thf) → HfCl3(thf) + Cl⁻ (X = Cl)", "ωB97M-V": 1.59, "PBE0-D3(BJ)": 1.59, "r²SCAN-D4": 1.59, "B2GP-PLYP-D3(BJ)": 1.73}, {"member": "e⁻ + Hf(OMe)4(thf) → Hf(OMe)3(thf) + OCH3⁻ (X = OMe, methoxo)", "ωB97M-V": 3.65, "PBE0-D3(BJ)": 3.47, "r²SCAN-D4": 3.46, "B2GP-PLYP-D3(BJ)": 3.68}], "agreement": {"margin": 0.05, "all methods": {"on_each_member's_sign": {"agree": 3, "disagree": 0}, "on_each_pair's_order": {"agree": 2, "disagree": 0, "too_close_to_tell": 1}}, "PBE0-D3(BJ) against ωB97M-V": {"on_each_member's_sign": {"agree": 3, "disagree": 0}, "on_each_pair's_order": {"agree": 2, "disagree": 0, "too_close_to_tell": 1}, "mean_difference": -0.0867, "mean_absolute_difference_as_percent_of_the_mean_size": 2.9, "mean_absolute_difference_in_changes_between_members_as_percent_of_their_mean_size": 8.5}, "r²SCAN-D4 against ωB97M-V": {"on_each_member's_sign": {"agree": 3, "disagree": 0}, "on_each_pair's_order": {"agree": 2, "disagree": 0, "too_close_to_tell": 1}, "mean_difference": -0.0667, "mean_absolute_difference_as_percent_of_the_mean_size": 2.2, "mean_absolute_difference_in_changes_between_members_as_percent_of_their_mean_size": 9.0}, "B2GP-PLYP-D3(BJ) against ωB97M-V": {"on_each_member's_sign": {"agree": 3, "disagree": 0}, "on_each_pair's_order": {"agree": 2, "disagree": 0, "too_close_to_tell": 1}, "mean_difference": 0.0467, "mean_absolute_difference_as_percent_of_the_mean_size": 2.2, "mean_absolute_difference_in_changes_between_members_as_percent_of_their_mean_size": 8.1}}}, {"quantity": "the threshold at 0 K of dissociative ionisation, in eV", "methods_and_checks": ["A threshold is the least energy that an electron has to bring for the parts at rest, with no barrier or resonance calculated, and a negative one means that the step gives out energy. Single points in PySCF, in a triple-zeta basis with diffuse functions (quadruple zeta for CCSD(T)), on ωB97X-D3(BJ) structures, with a shared spin–orbit shift and, unless the value is vertical, zero-point energy. A member may never have been made. Each ion has the lowest form that any start reached. Other isomers weren't searched for, and may lie lower. The check that follows covers only the members that are marked as within it. On 16 measured thresholds of dissociative ionisation (of halomethanes, three hydrides and three carbonyls), ωB97M-V is off by a mean of 0.25 eV (2.1%), which passes the limit of 3% that was set beforehand, as do its trends."], "members": [{"member": "e⁻ + HfF4(thf) → HfF3(thf)⁺ + F + 2 e⁻ (X = F)", "ωB97M-V": 12.35, "PBE0-D3(BJ)": 12.17, "r²SCAN-D4": 12.34, "B2GP-PLYP-D3(BJ)": 12.31}, {"member": "e⁻ + HfCl4(thf) → HfCl3(thf)⁺ + Cl + 2 e⁻ (X = Cl)", "ωB97M-V": 10.53, "PBE0-D3(BJ)": 10.43, "r²SCAN-D4": 10.48, "B2GP-PLYP-D3(BJ)": 10.48}, {"member": "e⁻ + Hf(OMe)4(thf) → Hf(OMe)3(thf)⁺ + OCH3 + 2 e⁻ (X = OMe, methoxo)", "ωB97M-V": 8.96, "PBE0-D3(BJ)": 8.74, "r²SCAN-D4": 8.79, "B2GP-PLYP-D3(BJ)": 8.94}], "agreement": {"margin": 0.05, "all methods": {"on_each_member's_sign": {"agree": 3, "disagree": 0}, "on_each_pair's_order": {"agree": 3, "disagree": 0}}, "PBE0-D3(BJ) against ωB97M-V": {"on_each_member's_sign": {"agree": 3, "disagree": 0}, "on_each_pair's_order": {"agree": 3, "disagree": 0}, "mean_difference": -0.167, "mean_absolute_difference_as_percent_of_the_mean_size": 1.6, "mean_absolute_difference_in_changes_between_members_as_percent_of_their_mean_size": 3.5}, "r²SCAN-D4 against ωB97M-V": {"on_each_member's_sign": {"agree": 3, "disagree": 0}, "on_each_pair's_order": {"agree": 3, "disagree": 0}, "mean_difference": -0.0767, "mean_absolute_difference_as_percent_of_the_mean_size": 0.7, "mean_absolute_difference_in_changes_between_members_as_percent_of_their_mean_size": 4.7}, "B2GP-PLYP-D3(BJ) against ωB97M-V": {"on_each_member's_sign": {"agree": 3, "disagree": 0}, "on_each_pair's_order": {"agree": 3, "disagree": 0}, "mean_difference": -0.0367, "mean_absolute_difference_as_percent_of_the_mean_size": 0.3, "mean_absolute_difference_in_changes_between_members_as_percent_of_their_mean_size": 0.9}}}, {"quantity": "the threshold at 0 K of dissociative attachment, with the electron on what remains, in eV", "methods_and_checks": ["A threshold is the least energy that an electron has to bring for the parts at rest, with no barrier or resonance calculated, and a negative one means that the step gives out energy. Single points in PySCF, in a triple-zeta basis with diffuse functions (quadruple zeta for CCSD(T)), on ωB97X-D3(BJ) structures, with a shared spin–orbit shift and, unless the value is vertical, zero-point energy. A member may never have been made. Each ion has the lowest form that any start reached. Other isomers weren't searched for, and may lie lower. Thresholds of attachment aren't checked against measurements."], "members": [{"member": "e⁻ + HfF4(thf) → HfF3(thf)⁻ + F (X = F)", "ωB97M-V": 6.51, "PBE0-D3(BJ)": 6.4, "r²SCAN-D4": 6.58, "B2GP-PLYP-D3(BJ)": 6.48}, {"member": "e⁻ + HfCl4(thf) → HfCl3(thf)⁻ + Cl (X = Cl)", "ωB97M-V": 4.45, "PBE0-D3(BJ)": 4.52, "r²SCAN-D4": 4.63, "B2GP-PLYP-D3(BJ)": 4.5}, {"member": "e⁻ + Hf(OMe)4(thf) → Hf(OMe)3(thf)⁻ (as loosely held pieces) + OCH3 (X = OMe, methoxo)", "note": "Hf(OMe)3(thf)⁻ has 1 stretched or broken Hf–O bond (5.04 Å). Without the long bond, its pieces are C3H9HfO3 (Hirshfeld charge -0.88) and C4H8O (Hirshfeld charge -0.12). So this value isn't comparable with an intact ion's.", "ωB97M-V": 5.02, "PBE0-D3(BJ)": 4.77, "r²SCAN-D4": 4.87, "B2GP-PLYP-D3(BJ)": 5.12}], "agreement": {"margin": 0.05, "all methods": {"on_each_member's_sign": {"agree": 3, "disagree": 0}, "on_each_pair's_order": {"agree": 3, "disagree": 0}}, "PBE0-D3(BJ) against ωB97M-V": {"on_each_member's_sign": {"agree": 3, "disagree": 0}, "on_each_pair's_order": {"agree": 3, "disagree": 0}, "mean_difference": -0.0967, "mean_absolute_difference_as_percent_of_the_mean_size": 2.7, "mean_absolute_difference_in_changes_between_members_as_percent_of_their_mean_size": 15.5}, "r²SCAN-D4 against ωB97M-V": {"on_each_member's_sign": {"agree": 3, "disagree": 0}, "on_each_pair's_order": {"agree": 3, "disagree": 0}, "mean_difference": 0.0333, "mean_absolute_difference_as_percent_of_the_mean_size": 2.5, "mean_absolute_difference_in_changes_between_members_as_percent_of_their_mean_size": 16.0}, "B2GP-PLYP-D3(BJ) against ωB97M-V": {"on_each_member's_sign": {"agree": 3, "disagree": 0}, "on_each_pair's_order": {"agree": 3, "disagree": 0}, "mean_difference": 0.04, "mean_absolute_difference_as_percent_of_the_mean_size": 1.1, "mean_absolute_difference_in_changes_between_members_as_percent_of_their_mean_size": 6.3}}}]}